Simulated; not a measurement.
{"formula": "SrCuAs2O7", "space_group": "P2_1/c", "property": "magnetic ground state among collinear orders", "method": {"name": "r²SCAN", "program": "dft", "known_error": "On insulators without a U in our tests, it told rightly whether a magnet has a net moment or is an antiferromagnet in 124 of 135, missed measured ordered moments by 0.4 μB on average, and gave an order to 9 of 22 that really have none. Its competing phases and elements may have used one too. Put on one zero, their energies agreed within 0.13 meV per atom in nine of ten, but about one magnetic run in fifty ended in another state."}, "notes": ["The moments are spins alone, and a site's is that within a sphere whose radius is about 0.4 of its atom's shortest bond.", "A label such as O3 counts that element's sites, in the structure's order."], "caution": "Some of these results are doubtful; see the notes after them.", "structure": {"cell": {"a": 5.603, "b": 8.278, "c": 13.851, "beta": 111.9}, "sites": [["Sr", "4e", 0.0055, 0.1608, 0.216], ["Cu", "4e", 0.3228, 0.6392, 0.6188], ["As", "4e", 0.3311, 0.1864, 0.0059], ["As", "4e", 0.4045, 0.0296, 0.6571], ["O", "4e", 0.0977, 0.1619, 0.8909], ["O", "4e", 0.1589, 0.0512, 0.6951], ["O", "4e", 0.2778, 0.0955, 0.1056], ["O", "4e", 0.3144, 0.1057, 0.5311], ["O", "4e", 0.3274, 0.627, 0.7655], ["O", "4e", 0.3604, 0.6508, 0.4819], ["O", "4e", 0.4961, 0.1599, 0.3472]], "relaxed_in": "r²SCAN", "starting_structure": "a calculated one from the Materials Project"}, "values": {"magnetic_order": "antiferromagnetic", "kind_of_order_is_decided_in_this_method": true, "net_moment_μB_per_formula_unit": 0.0, "site_moments_μB": {"Cu": [0.7, -0.7], "O3": [0.05, -0.05], "O5": [0.05, -0.05], "O6": [0.07, -0.07], "O7": [0.06, -0.06]}, "list_of_orders": [{"order": "spins opposed in none of the Cu–Cu pairs at 4.51 Å, all at 5.00 Å and all at 5.38 Å", "energy_meV_per_magnetic_atom": -1.9}, {"order": "the ground state's order (spins opposed in all of the Cu–Cu pairs at 4.51 Å, all at 5.00 Å and all at 5.38 Å)", "energy_meV_per_magnetic_atom": -1.8}, {"order": "spins opposed in all of the Cu–Cu pairs at 4.51 Å, none at 5.00 Å and all at 5.38 Å", "energy_meV_per_magnetic_atom": -1.8}, {"order": "spins opposed in none of the Cu–Cu pairs at 4.51 Å, none at 5.00 Å and all at 5.38 Å", "energy_meV_per_magnetic_atom": -1.7}, {"order": "parallel spins", "energy_meV_per_magnetic_atom": 0}]}, "ground_state": {"method": "r²SCAN", "program": "dft", "energy_above_hull_meV_per_atom": 0}, "notes_on_the_results": {"notes": ["By their coarse meshes of k-points, the list's energies can be several meV off.", "Spins are opposed in all of the Cu–Cu pairs at 4.51 Å and in all at 5.00 Å. The spins form alternating (001) layers, 3.0 to 3.4 Å apart.", "This is the lowest state found from 14 collinear starts. The list's distances and energies, per Cu, are from rougher runs with fewer k-points, on the structure relaxed from parallel spins. With the full k-points, and relaxed only where that promised a gain, this state lies 1.8 meV per Cu below parallel spins. Relaxing this order promised next to no gain, so its structure is the one to which the parallel start relaxed. The order that is lowest in the list has no final run to set against this one, so the pattern of the opposed spins is in doubt. The list leaves out further states, from −1.1 up.", "Without a U, the gap in r²SCAN of a compound with moments on an open d shell can be several times too narrow."]}}